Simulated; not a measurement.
{"formula": "Hf2Cu3Au", "space_group": "P4mm", "property": "Bader charges", "method": {"name": "r²SCAN, with Bader's analysis of the density", "program": "our DFT code", "known_error": "In our tests on over 100 crystals, our DFT code's and VASP's mean charges of an element differed by 0.01 e in the median, and by about 0.3 e at most, in perchlorates, where our DFT code's match a calculation with all the electrons."}, "notes": ["Sites are numbered by element in the order of the structure's list, and are given only where an element's atoms differ by 0.05 e or more.", "A Bader charge is not an oxidation state: in a salt it's usually smaller, and in an alloy it also counts how the atoms share the space.", "Our own script averages the atoms' charges, and gives any maximum of the density on a bond between two like atoms of a non-metal or metalloid to those atoms.", "Electrons between the atoms, as in an electride, count as an atom's unless the density has a maximum there.", "The values leave out spin–orbit coupling."], "caution": "The crystal's structure or ground state is in some doubt; see the notes after the results.", "structure": {"cell": {"a": 3.343, "c": 8.487}, "sites": [["Hf", "1a", 0, 0, 0], ["Hf", "1b", 0.5, 0.5, 0.4847], ["Cu", "1a", 0, 0, 0.3152], ["Cu", "1a", 0, 0, 0.6529], ["Cu", "1b", 0.5, 0.5, 0.1719], ["Au", "1b", 0.5, 0.5, 0.8148]], "relaxed_in": "r²SCAN", "starting_structure": "a calculated one from the Open Quantum Materials Database"}, "values": {"mean_charges_e": {"Hf": 1.52, "Cu": -0.61, "Au": -1.21}, "charges_of_unlike_sites_e": {"Hf1": 1.59, "Hf2": 1.46, "Cu1": -0.69, "Cu2": -0.47, "Cu3": -0.67}, "mean_basin_volumes_Å3": {"Hf": 14.1, "Cu": 15.1, "Au": 21.3}}, "ground_state": {"method": "r²SCAN", "program": "our DFT code", "energy_above_hull_meV_per_atom": 74, "magnetic_order": "ferromagnetic", "kind_of_order_is_decided_in_this_method": false}, "notes_on_the_results": {"notes": ["The remaining notes are on the crystal's structure and ground state.", "The magnetic order is undecided, since a rougher run with opposed spins, which are slight within the atomic spheres, ended near or below parallel spins and wasn't followed up. DFT often gives a metal weak moments that the real one lacks, so this one's may not be real."]}, "run_times": {"this_property": ["Our DFT code, r²SCAN single point with Bader charges (6 atoms, 968 k-points, spin-polarised): 2.5 min on 4 vCPUs (AMD EPYC)."]}}